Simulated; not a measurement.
{"formula": "ScMgZn6", "space_group": "Amm2", "property": "electric field gradients and quadrupole couplings", "method": {"name": "r²SCAN", "program": "dft", "known_error": "In our tests on 74 crystals, 83 quadrupole couplings of various elements lay typically 10% from the measured ones, and within 25% four times in five, though small ones can be far off."}, "notes": ["The gradients are for atoms at rest. Vzz is the tensor's principal value of largest size. A coupling is the size of eQVzz/h, for the isotope's tabulated quadrupole moment Q (Stone, IAEA, INDC(NDS)-0833, 2021). A site's number counts its element's sites in the structure's order.", "At Mg, Zn1, Zn2, Zn3 and Zn4, a coarser mesh of k-points may change the gradient by up to a quarter, or by 0.04 × 10²¹ V/m² where it is small."], "caution": "Some of these results are doubtful; see the notes after them.", "values": {"sites": {"Sc": {"Vzz_1e21_V_per_m2": -0.4, "asymmetry": 0.16, "Vzz_axis": "along c", "isotope": "45Sc", "quadrupole_coupling_size_MHz": 2.14, "highest_NQR_line_MHz": 0.456}, "Mg": {"Vzz_1e21_V_per_m2": 0.74, "asymmetry": 0.56, "isotope": "25Mg", "quadrupole_coupling_size_MHz": 3.57, "highest_NQR_line_MHz": 1.02}, "Zn1": {"Vzz_1e21_V_per_m2": 3.52, "asymmetry": 0.1, "isotope": "67Zn", "quadrupole_coupling_size_MHz": 10.4, "highest_NQR_line_MHz": 3.11}, "Zn2": {"Vzz_1e21_V_per_m2": -3.7, "asymmetry": 0.73, "isotope": "67Zn", "quadrupole_coupling_size_MHz": 10.9, "highest_NQR_line_MHz": 3.02}, "Zn3": {"Vzz_1e21_V_per_m2": -4.67, "asymmetry": 0.52, "isotope": "67Zn", "quadrupole_coupling_size_MHz": 13.8, "highest_NQR_line_MHz": 3.95}, "Zn4": {"Vzz_1e21_V_per_m2": 2.91, "asymmetry": 0.38, "isotope": "67Zn", "quadrupole_coupling_size_MHz": 8.59, "highest_NQR_line_MHz": 2.51}}}, "structure": {"cell": {"a": 4.254, "b": 6.412, "c": 9.379}, "sites": [["Sc", "2a", 0, 0, 0], ["Mg", "2b", 0.5, 0, 0.2582], ["Zn", "2a", 0, 0, 0.4517], ["Zn", "2b", 0.5, 0, 0.8079], ["Zn", "4d", 0, 0.2017, 0.72], ["Zn", "4e", 0.5, 0.2064, 0.5343]], "relaxed_in": "r²SCAN", "starting_structure": "a calculated one from the Alexandria database"}, "ground_state": {"method": "r²SCAN", "program": "dft", "energy_above_hull_meV_per_atom": 59, "magnetic_order": "none"}, "notes_on_the_results": {"notes": ["At Sc, a coarser mesh of k-points changes the gradient by 8%."]}, "run_times": {"this_property": ["r²SCAN single point with electric field gradients, 2 runs (8 atoms): 18 s (1,536 k-points) and 32 s (3,024 k-points) on 16 vCPUs (AMD EPYC)."]}}